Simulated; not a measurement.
{"formula": "Er2ZrS5", "space_group": "Pnma", "property": "Bader charges", "method": {"name": "r²SCAN, with Bader's analysis of the density", "program": "our DFT code", "known_error": "In our tests on ten compounds of lanthanides with 4f in the core, our DFT code's charge on the lanthanide was 0.03 to 0.08 e higher than VASP's, and no other element's differed by more."}, "notes": ["Sites are numbered by element in the order of the structure's list, and are given only where an element's atoms differ by 0.05 e or more.", "A Bader charge is not an oxidation state: in a salt it's usually smaller, and in an alloy it also counts how the atoms share the space.", "Our own script averages the atoms' charges, and gives any maximum of the density on a bond between two like atoms of a non-metal or metalloid to those atoms.", "The remaining notes are on the crystal's structure and ground state.", "Er is calculated as trivalent, with its 4f electrons held in the core, so their moment and levels are left out. Its PAW file is pslibrary's, regenerated with an added f projector that was set by agreement with VASP.", "The gap in r²SCAN is typically 20 to 30% too narrow, by our tests."], "structure": {"cell": {"a": 11.552, "b": 7.673, "c": 7.215}, "sites": [["Er", "8d", 0.1797, 0.003, 0.0178], ["Zr", "4c", 0.4946, 0.25, 0.0783], ["S", "4c", 0.2088, 0.25, 0.3058], ["S", "4c", 0.3186, 0.25, 0.828], ["S", "4c", 0.4976, 0.25, 0.4508], ["S", "8d", 0.0971, 0.037, 0.6594]], "relaxed_in": "r²SCAN", "starting_structure": "a calculated one from the Materials Project"}, "values": {"mean_charges_e": {"Er": 1.98, "Zr": 2.18, "S": -1.23}, "charges_of_unlike_sites_e": {"S1": -1.28, "S2": -1.27, "S3": -1.25, "S4": -1.17}, "mean_basin_volumes_Å3": {"Er": 14.6, "Zr": 12.2, "S": 23.7}}, "ground_state": {"method": "r²SCAN", "program": "our DFT code", "energy_above_hull_meV_per_atom": 11, "magnetic_order_without_4f_moments": "none"}, "run_times": {"this_property": ["Our DFT code, r²SCAN single point with Bader charges (32 atoms, 72 k-points): 26 s on 16 vCPUs (AMD EPYC)."]}}